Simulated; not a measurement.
{"formula": "YMo6S8", "space_group": "R-3", "property": "core-level shift in X-ray photoemission", "of": {"line": "Mo 3d", "reference": "molybdenum, in space group 229"}, "method": {"name": "r²SCAN without spin–orbit coupling, with a core electron lifted to the Fermi level on one atom in a supercell of 30 atoms, and the valence electrons relaxed (ΔSCF). Our own script subtracts the reference crystal's result", "program": "VASP 6.6.1", "known_error": "In our tests on 43 lines of metals it missed the measured shifts by 0.3 eV on average, and Pd's and Pt's in intermetallics were about 0.6 too high."}, "notes": ["A positive shift is a higher binding energy than the reference's. The initial-state part is from the level's depth in the ground state, and the screening part is positive where the hole is screened less well than in the reference. Satellites, vibrations and surfaces are left out.", "The level's depth is from the crystal's own cell, and the screening part from two runs of the supercell with the same settings, with the hole and without. There the hole's atom is a species of its own, and the others may have softer PAW files.", "The reference was calculated at its measured structure."], "values": {"binding_energy_from_the_fermi_level_eV": 227.35, "binding_energy_shift_eV": -0.55, "initial_state_part_eV": -0.53, "screening_part_eV": -0.02, "counted_from": "the Fermi level", "reference_counted_from": "the Fermi level"}, "structure": {"cell": {"a": 9.141, "c": 11.316}, "sites": [["Y", "3a", 0, 0, 0], ["Mo", "18f", 0.0177, 0.1753, 0.4023], ["S", "6c", 0, 0, 0.2382], ["S", "18f", 0.0013, 0.622, 0.7488]], "relaxed_in": "r²SCAN", "starting_structure": "a calculated one from the Materials Project"}, "ground_state": {"method": "r²SCAN", "program": "our DFT code", "energy_above_hull_meV_per_atom": 0, "magnetic_order": "none"}, "notes_on_the_results": {"notes": ["The remaining notes are on the crystal's structure and ground state.", "The ground state's Fermi level lies about 0.2 eV below a gap of about 1.1 eV, with 1 hole between them for every 15 atoms."]}, "run_times": {"this_property": ["VASP, r²SCAN ground state with its core levels, 2 runs: 26 s (1 atom, 24×24×24 k-mesh) and 5.0 min (15 atoms, 432 k-points) on 16 vCPUs (AMD EPYC).", "VASP, r²SCAN ΔSCF core-level binding energy from a ground state and a core-hole run, 2 runs: 4.3 min (27 atoms, 4×4×4 k-mesh) and 9.3 min (30 atoms, 50 k-points) on 16 vCPUs (AMD EPYC).", "Together these used 5.1 vCPU-hours.", "Its runs, timed or not, include those on its reference."]}}